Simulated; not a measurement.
{"formula": "Ba2Au4GaSn3", "space_group": "P-4m2", "property": "Mössbauer parameters", "of": {"nucleus": "197Au"}, "method": {"name": "r²SCAN", "program": "dft", "known_error": "Those of linear gold(I) were 11 to 38% too small, and those of square-planar gold(III) up to 1.9 mm/s off, most of all where the measured one is near zero."}, "notes": ["Spin–orbit coupling is left out, which can move the gradients at and beside Au and Sn. In our tests it moved some heavy elements' by next to nothing, and Bi's in Bi₂Se₃ by over half.", "Where the asymmetry is near 1, the signs and Vzz's axis say little.", "The line was fitted to shifts from −1.47 to +2.45 mm/s, so one outside that range may be further off."], "caution": "Some of these results are doubtful; see the notes after them.", "structure": {"cell": {"a": 4.806, "c": 11.062}, "sites": [["Ba", "2g", 0, 0.5, 0.2486], ["Au", "1a", 0, 0, 0], ["Au", "1b", 0.5, 0.5, 0], ["Au", "2g", 0, 0.5, 0.6214], ["Ga", "1c", 0.5, 0.5, 0.5], ["Sn", "1d", 0, 0, 0.5], ["Sn", "2g", 0, 0.5, 0.8717]], "relaxed_in": "r²SCAN", "starting_structure": "a calculated one from the Alexandria database"}, "values": {"sites": {"Au1": {"isomer_shift_mm_per_s": null, "quadrupole_splitting_mm_per_s": -0.53, "Vzz_1e21_V_per_m2": -5.0, "asymmetry": 0, "Vzz_axis": "along c"}, "Au2": {"isomer_shift_mm_per_s": null, "quadrupole_splitting_mm_per_s": -0.49, "Vzz_1e21_V_per_m2": -4.58, "asymmetry": 0, "Vzz_axis": "along c"}, "Au3": {"isomer_shift_mm_per_s": null, "quadrupole_splitting_mm_per_s": 0.71, "Vzz_1e21_V_per_m2": 5.87, "asymmetry": 0.96, "Vzz_axis": "at right angles to c"}}}, "ground_state": {"method": "r²SCAN", "program": "dft", "energy_above_hull_meV_per_atom": 4, "magnetic_order": "none"}, "notes_on_the_results": {"notes": ["The parameters are for atoms at rest. Velocities are for the γ ray of 77.3 keV. The splitting has the sign of eQVzz, for the ground level's tabulated quadrupole moment Q of +547 mb (Stone, IAEA, INDC(NDS)-0833, 2021). A site's number counts its element's sites in the structure's order.", "At Au1 the isomer shift comes out as +2.97 mm/s.", "At Au2 the isomer shift comes out as +2.95 mm/s.", "At Au3 the isomer shift comes out as +3.82 mm/s.", "At Au3, a coarser mesh of k-points changes the quadrupole splitting by 0.06 mm/s.", "By Löwdin's projections in the DFT code, Au1's d orbitals hold 9.66 electrons, and dxy + dx²−y² − (dxz + dyz)/2 − dz² is +0.01, with z along the axis of Vzz; Au2's d orbitals hold 9.66 electrons, and dxy + dx²−y² − (dxz + dyz)/2 − dz² is +0.01, with z along the axis of Vzz; Au3's d orbitals hold 9.60 electrons, and dxy + dx²−y² − (dxz + dyz)/2 − dz² is +0.01, with z along the axis of Vzz. These counts move charge from anions to cations, so they compare only between sites with like neighbours, and to about 0.03 electron. A positive imbalance makes Vzz more positive, but uneven p orbitals, which aren't counted, often outweigh it.", "The isomer shift is against a source in Pt, from the density at the nucleus by a straight line that is fitted to the measured shifts of 12 sites. It misses those by nearly a fifth of their range, so the shift isn't given as a value."]}, "run_times": {"this_property": ["r²SCAN single point with electric field gradients (10 atoms, 1,568 k-points): 93 s on 4 vCPUs (Intel Xeon).", "r²SCAN single point with electric field gradients on a coarser k-mesh as a check (10 atoms, 726 k-points): 62 s on 4 vCPUs (Intel Xeon).", "r²SCAN single point (10 atoms, 384 k-points): 45 s on 4 vCPUs (AMD EPYC).", "Together these used 13 vCPU-minutes."]}}